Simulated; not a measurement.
{"formula": "Ag2GeSeS2", "space_group": "Cmc2_1", "property": "quasiparticle band gap", "method": {"name": "G₀W₀ from r²SCAN with the DFT code's correction for the incomplete basis, without phonons or spin–orbit coupling, but for the values that name the coupling", "program": "The DFT code, with the basis correction from", "known_error": "In our tests on 29 compounds of Ag, G₀W₀ from r²SCAN with the basis correction and the self-energy's diagonal alone missed 16 measured band gaps by 0.2 eV on average (by 7% in the median) and by 0.4 at worst, and was too wide in 4 and too narrow in 12. It lay from 0.27 eV below to 0.70 eV above the 13 measured optical gaps, which excitons can lower, and differed from them by 9% in the median. Spin–orbit coupling was included in those tests."}, "notes": ["For the gap with spin–orbit coupling, each band edge is moved as the coupling moves it in r²SCAN.", "Coordinates of k are in the reciprocal axes of the conventional cell."], "values": {"band_gap_eV": 1.65, "gap_type": "direct", "valence_top_at": "Γ", "conduction_bottom_at": "Γ", "least_direct_gap_eV": 1.65, "numerical_error_eV": 0.25, "quasiparticle_weight_at_valence_top": 0.75, "quasiparticle_weight_at_conduction_bottom": 0.78, "gap_between_the_same_states_in_r²SCAN_eV": 0.85, "gap_between_the_same_states_with_bare_exchange_eV": 7.1, "band_gap_with_spin_orbit_eV": 1.64, "gap_type_with_spin_orbit": "direct, or nearly so", "least_direct_gap_with_spin_orbit_eV": 1.64}, "structure": {"cell": {"a": 11.938, "b": 7.113, "c": 6.653}, "sites": [["Ag", "8b", 0.1678, 0.1428, 0], ["Ge", "4a", 0, 0.3344, 0.4588], ["Se", "4a", 0, 0.347, 0.8302], ["S", "8b", 0.1554, 0.1912, 0.3758]], "relaxed_in": "r²SCAN", "starting_structure": "a calculated one, made by putting other elements into a structure from the Materials Project or the Crystallography Open Database and relaxing it with the learned potential PET-OMat"}, "ground_state": {"method": "r²SCAN", "program": "dft", "energy_above_hull_meV_per_atom": 9, "band_gap_eV": 0.8, "magnetic_order": "none"}, "notes_on_the_results": {"notes": ["In r²SCAN the valence-band top lies elsewhere, at a point near k = (1, 0.25, 0). G₀W₀ puts the band there 0.06 eV below its own top.", "On 64 k-points, with the screening and the empty bands cut off at 100 eV, G₀W₀'s gap is an unconverged 1.36 eV between the final edge states. Extrapolating the mesh, from 27 and 64 points, changes that by +0.03 eV. The DFT code's own correction for the incomplete basis, taken from two further runs on that finer mesh, one without it and one with it and with the program's own choice of bands and screening cutoff, changes it by +0.26 eV. The numerical error is about ±0.25 eV, mostly from the basis. The basis's share of that error isn't measured for this crystal, but is taken as 40% of the correction, and at least 0.25 eV.", "The compact d levels of Ag converge very slowly with the basis in GW, so where they form a band edge, the gap rests on the DFT code's correction for that basis, and may be off by a few tenths of an eV.", "As is usual, this G₀W₀ takes only the self-energy's diagonal, and linearises the quasiparticle equation. The weights Z are from the runs without the basis correction.", "The DFT code gives the quasiparticle levels and their correction for the basis, and our own scripts extrapolate them in k-points and interpolate them onto a denser mesh of k-points."]}, "run_times": {"this_property": ["G₀W₀@r²SCAN quasiparticle energies with their ground state (12 atoms, 12 k-points, 721 bands, 100 eV screening cutoff): 39 s on 4 vCPUs (AMD EPYC).", "G₀W₀@r²SCAN quasiparticle energies with their ground state (12 atoms, 3×3×3 k-mesh, 721 bands, 100 eV screening cutoff): 18 s on 16 vCPUs (AMD EPYC).", "G₀W₀@r²SCAN quasiparticle energies with their ground state (12 atoms, 64 k-points, 721 bands, 100 eV screening cutoff): 58 s on 60 vCPUs (Intel Xeon).", "r²SCAN single point with band energies, 3 runs (12 atoms, 96 k-points): from 12 s (bands at 9 k-points) to 40 s (bands at 8 k-points) on 4 vCPUs, summing to 68 s.", "G₀W₀@r²SCAN quasiparticle energies without the basis correction, with their ground state (12 atoms, 64 k-points, 721 bands, 100 eV screening cutoff): 9.0 min on 4 vCPUs (Intel Xeon).", "G₀W₀@r²SCAN quasiparticle energies with the basis correction, with their ground state (12 atoms, 64 k-points, 447 bands, 100 eV screening cutoff): 10 min on 4 vCPUs (Intel Xeon).", "r²SCAN+SOC single point with band energies (12 atoms, 60 k-points, with a search for the band edges over many further k-points): 41 s on 16 vCPUs (AMD EPYC).", "Together these used 2.6 vCPU-hours."]}}